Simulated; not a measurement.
{"formula": "La2Rh2In", "space_group": "Immm", "property": "optical response and colour of a metal", "method": {"name": "r²SCAN", "program": "dft", "known_error": "In our tests on 21 metals, its reflectance near 633 nm missed the measured one by 4 percentage points in the median, but by 19 to 28 in copper, TiN and AuAl₂, and in an earlier test by 38 in VN."}, "notes": ["The spectrum is that of independent particles, without local fields or spin–orbit coupling. The free electrons' damping isn't calculated, but taken as 0.1 eV. The transitions between bands are smeared by 0.1 eV, and their lifetimes, which would smooth peaks and dips, are left out.", "A reflectance is a flat surface's at normal incidence, and the colour is that of its mirror reflection in daylight. They and ε are means over polarisations. The film is free-standing and has that mean ε, and the sunlight is AM1.5G. The sphere is far smaller than the wavelength, and a value for a range is a mean over photon energy. The dip is the lowest clear local minimum from 390 to 750 nm, and its place is only rough.", "r²SCAN misplaces the f levels of La, so the transitions from or to them are unreliable.", "The lowest plasmon is taken as the first energy at which ε₁ rises through zero with an ε₂ under 2, or under 5 if that zero is sharp. The strongest peak of energy loss can lie far higher. Over 8 eV ε₁ often grazes zero, so the plasmon can be many eV wide, and another zero could have counted. Its energy hasn't been tested against measurement."], "caution": "The crystal's structure or ground state is in some doubt; see the notes after the results.", "structure": {"cell": {"a": 4.55, "b": 6.033, "c": 8.572}, "sites": [["La", "4i", 0, 0, 0.2971], ["Rh", "4g", 0, 0.2619, 0], ["In", "2b", 0, 0.5, 0.5]], "relaxed_in": "r²SCAN", "starting_structure": "a calculated one from the Alexandria database"}, "values": {"unscreened_plasma_energy_of_free_electrons_eV": 3.67, "least_unscreened_plasma_energy_over_polarisations_eV": 3.02, "polarisation_of_plasmon_and_onset": "along a", "lowest_plasmon_eV": 10.47, "interband_onset_eV": null, "reflectance_percent": {"450 nm": 48, "550 nm": 47, "633 nm": 49, "650 nm": 49}, "permittivity_at_633_nm": {"ε1": 3.4, "ε2": 17}, "dip_in_reflectance": {"wavelength_nm": 520, "reflectance_percent": 47}, "interband_ε2": {"0.5 eV": 54, "0.75 eV": 41, "1 eV": 28, "1.25 eV": 19, "1.5 eV": 18, "2 eV": 17, "3 eV": 18, "5 eV": 6.4}, "colour_CIELAB": {"L*": 75, "a*": 2, "b*": 0, "C*": 2}, "sunlight_absorbed_by_an_opaque_piece_percent": 45, "daylight_through_a_10_nm_film_percent": 27, "width_of_hyperbolic_range_eV": 0.0, "absorption_of_a_small_sphere_in_water_um2_per_um3": {"400 to 700 nm": 14, "700 to 1350 nm": 6.4}, "mean_interband_ε2_from_800_to_2500_nm": 30}, "ground_state": {"method": "r²SCAN", "program": "dft", "energy_above_hull_meV_per_atom": 49, "magnetic_order": "none"}, "notes_on_the_results": {"notes": ["The free electrons' plasma energy is 3.67 eV (4.5 along a, 3.3 along b and 3.0 along c). The plasmon is given for light polarised along a, where the crystal conducts best. That polarisation's ε₁ first rises through zero at 2.16 eV, but with an ε₂ of 12 that is too damped to count as a plasmon. The lowest zero that is sharp, or has little loss, is the plasmon at 10.47 eV.", "Up to 8 eV, the mean ε₂ of the transitions between bands has a local peak of 5.7 at 6.5 eV. For light polarised along a, the ε₂ of the transitions between bands is already over 1 at 0.3 eV, the lowest energy that is looked at, so no onset is given. A clear window, in which it stays under 1 just above the plasmon, is looked for only where the plasmon lies under 5 eV.", "At 633 nm, by axis, ε is −0.82 + 13i along a, 5.1 + 22i along b and 6.0 + 17i along c. Depending on the polarisation, it reflects 48% along a, 52% along b and 46% along c, a contrast of 6 points.", "The absorption of a small sphere of it in water has no strong, clear peak between 0.5 and 5 eV, but rises to 84 μm² per μm³ by 5 eV. The sphere's plasmon needs ε₁ near −3.5 and a small ε₂.", "From 0.91 eV to 2.16 eV, ε₁ is negative for one polarisation and positive for another, and that is the widest of several such stretches. But to count as hyperbolic it has to be larger in size than ε₂ in both, and no such range is 0.05 eV wide. Within that stretch it comes nearest at 1.64 eV, where ε is −5.9 + 14i along a, 6.0 + 21i along b and 7.0 + 17i along c.", "The remaining notes are on the crystal's structure and ground state.", "Another structure of this formula, one from the Materials Project in space group P4/mbm, lies 12 meV per atom below the crystal."]}, "run_times": {"this_property": ["r²SCAN single point with independent-particle optics (5 atoms, 576 k-points, 288-point k-mesh for the optics, 103 bands, k·p interpolation between the k-points): 78 s on 4 vCPUs (Intel Xeon)."]}}